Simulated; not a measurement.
{"fragment": "Hf(HCl)(NH2)Cp2Cl", "formula": "HfC10H13NCl2", "abbreviations": {"Cp": "cyclopentadienyl, C5H5"}, "face": "HfN(100)", "about": "Part of a network of reactions for the thermal atomic layer deposition of HfN on itself. The slab was cut from the crystal at rev-vdW-DF2's lattice (a = 4.529 Å), and is 6.9 Å thick, with its lowest 50% of atoms held and Hf and N outermost. In rev-vdW-DF2 it had the lowest surface energy of 6 endings with the film's own formula, of 6 low-index faces that aren't polar, each in its smallest cell. In rev-vdW-DF2's tests of this slab with Cl, CO and an adatom, a finer k-mesh than the energies' moved an energy of adsorption by up to 0.02 eV (1.1%), a wider cell (where the site was the same) by 0.01 eV (0.6%), and more held layers by 0.07 eV (3.0%), where the percentages are of those energies' mean size. Its low work function can bring the program's warning of density in the vacuum, but 7.5 Å more vacuum moved the energies of NH₃, NH₂ and Br by at most 0.001 eV (0.1% of their binding). Vibrations are taken on a rigid slab, so by the reduced mass the stretch of a bond to one of its N, other than H's, can be a quarter or more too low.", "method": "Plane-wave PAW DFT. rev-vdW-DF2 made the structures and vibrations, from starts that learned potentials proposed, and r²SCAN+rVV10, optB88-vdW and RPBE are single points on those structures. optB88-vdW is close kin to rev-vdW-DF2, so their agreement shows little, and RPBE has no dispersion, so it binds large fragments too weakly. A star marks what is adsorbed. Each fragment is alone in its cell on a clean face, where a film that grows is crowded and rough. Energies are electronic, with no zero-point energy unless they say so. The slab is Hf60N60, with its lowest 60 atoms held, in a cell of 1.54 nm² by 27.5 Å, with a dipole correction. Its k-mesh is 2×2 shifted for structures and 3×3 shifted for energies, which are extrapolated from a Gaussian smearing of 0.2 eV. Each energy had a search for lower electronic states. rev-vdW-DF2's also tested for a magnet, and the other methods have spin only where it found one. Free molecules and solids were relaxed in rev-vdW-DF2 too, in cells and meshes of their own, and each method has one cutoff for them and the slab. Atoms count as bonded within 1.22 times the sum of their covalent radii plus 0.1 Å, and hollows of different stacking aren't told apart. Wavenumbers are with the slab held still, so by the reduced mass the stretch of a bond to one of its atoms is too low, by up to about half where that atom is much the lighter.", "search": "The learned potential PET-MAD relaxed 112 starts, which were made by docking it at random sites. It then tried 96 changes to the lowest. Another learned potential relaxed 144 more starts. DFT relaxed 5 of the proposed structures. Its state came from none of those searches' starts, but from a second search or a saddle's descent.", "known_errors": ["Against 9 binding energies of H, O and small molecules on Ru, Rh and Ir, derived from measurements, the mean absolute error was 0.33 eV (29% of the mean size) in rev-vdW-DF2, 0.49 (43%) in r²SCAN+rVV10, 0.33 (29%) in optB88-vdW and 0.29 (25%) in RPBE. In rev-vdW-DF2, all of them were too strong. RPBE's error is mostly that of NH₃ and two alkanes, which it binds too weakly or not at all. In rev-vdW-DF2, 7 differences between them of over 0.2 eV (0.61 on average) were 25% off, and 100% had the right sign. So rev-vdW-DF2 missed our pass mark (0.2 eV and 25%, with differences under 50% off and 85% right in sign). Trends between faces are barely tested. No measured case had a halogen, a precursor or a large ligand, or was on Mo or a compound.", "In all 26 whole reactions that were checked against tabulated enthalpies (of metal halides, carbonyls and RuO₄), all four methods put the way from the gaseous precursor to the film too far uphill, by a mean 1.6 to 1.9 eV a molecule (47% to 57% of the mean size). Their spread doesn't show this error, and how it's shared among the steps is unknown.", "A random 75 early fragments were searched again, about three times as hard and from another seed. In rev-vdW-DF2 that found a state over 0.1 eV lower (3% of a mean formation energy) in 6 of them, by at most 0.8 eV. The larger ones among them had had about 50 to 65 starts on PET-MAD, where later ones have 112."], "first_starts_that_became_something_else_on_PET-MAD": {"Hf(NH2)Cp2Cl* + HCl*": 38, "Hf(NH2)Cp2Cl* + Cl* + H*": 24, "Hf(NH3)Cp2Cl* + Cl*": 14, "Hf(HCl)(NH2)Cp2* + Cl*": 13, "others": 22}, "formation_energy_eV": {"reaction": "Hf(solid) + 10 CH4(g) + 2 HCl(g) + NH3(g) → Hf(HCl)(NH2)Cp2Cl* + 16 H2(g)", "rev-vdW-DF2": 4.66, "r²SCAN+rVV10": 4.99, "optB88-vdW": 4.09, "RPBE": 9.5, "range": "5.41 eV, 93% of their mean size (0.90 eV without RPBE)", "signs": "agree"}, "in_rev-vdW-DF2": {"bonded": "Hf to 4 Hf and 1 N; C to 1 Hf (×5); Cl to 1 Hf; N to 1 Hf", "bonds_to_the_slab_Å": {"Hf1–N(s)": [2.17], "Hf1–Hf(s)": [2.99, 3.03, 3.3, 3.39], "C4–Hf(s)": [2.87], "C6–Hf(s)": [2.37], "C8–Hf(s)": [2.75], "C16–Hf(s)": [2.37], "C18–Hf(s)": [2.74], "Cl24–Hf(s)": [2.66], "N25–Hf(s)": [2.26]}, "own_bonds_Å": {"C2–C4": 1.42, "Hf1–C6": 2.5, "C4–C6": 1.49, "Hf1–H7": 2.1, "C6–H7": 1.17, "C6–C8": 1.5, "C2–C10": 1.41, "C8–C10": 1.42, "C12–C14": 1.42, "Hf1–C16": 2.56, "C14–C16": 1.48, "Hf1–H17": 2.12, "C16–H17": 1.17, "C16–C18": 1.49, "C12–C20": 1.41, "C18–C20": 1.42, "Hf1–Cl22": 3.03, "Cl22–H23": 1.31, "Hf1–Cl24": 2.6, "Hf1–N25": 2.24}, "bader_charge_e": -1.84, "bader_charges_e": {"Hf1": 1.77, "C2": -0.12, "C4": -0.19, "C6": -0.44, "C8": -0.21, "C10": -0.12, "C12": -0.12, "C14": -0.18, "C16": -0.42, "C18": -0.21, "C20": -0.12, "Cl22": -0.33, "Cl24": -0.74, "N25": -1.32}, "work_function_eV": {"clean": 2.87, "with_it": 2.89}, "d_band_centre_of_the_bonded_atoms_when_clean_eV": 1.44, "largest_move_of_a_slab_atom_Å": 0.23, "wavenumbers_cm-1": "49 54 73 77 80 85 103 111 135 147 153 162 164 178 182 185 193 201 212 213 275 295 299 313 375 431 507 562 566 579 599 612 626 646 672 683 689 704 721 780 790 790 794 823 827 857 868 897 905 1011 1030 1037 1038 1050 1060 1091 1102 1148 1154 1226 1237 1345 1347 1375 1378 1381 1382 1489 2157 2220 2604 3068 3072 3080 3083 3091 3096 3100 3108 3327 3400", "structure_Å": "Hf1 0.00 0.00 2.16; C2 -3.25 -3.52 2.60; H3 -4.27 -3.85 2.81; C4 -2.85 -2.17 2.41; H5 -3.50 -1.31 2.60; C6 -1.37 -2.08 2.35; H7 -0.91 -1.52 3.28; C8 -0.96 -3.52 2.36; H9 0.05 -3.83 2.60; C10 -2.10 -4.34 2.57; H11 -2.08 -5.41 2.78; C12 4.60 -1.54 2.60; H13 5.65 -1.34 2.80; C14 3.59 -0.56 2.42; H15 3.71 0.51 2.61; C16 2.25 -1.20 2.36; H17 1.56 -0.92 3.25; C18 2.60 -2.66 2.37; H19 1.87 -3.43 2.62; C20 3.99 -2.82 2.57; H21 4.50 -3.77 2.76; Cl22 -0.09 0.50 5.15; H23 0.56 1.57 4.77; Cl24 1.25 2.24 2.60; N25 -1.84 1.27 2.26; H26 -2.66 0.84 2.68; H27 -1.70 2.16 2.76; Hf(s) -1.23 -1.69 0.02; Hf(s) 1.97 -0.89 0.02; Hf(s) -2.02 1.50 0.02; Hf(s) 1.16 2.29 -0.05; N(s) -0.03 0.29 0.01; Hf(s) -4.28 -2.42 -0.06; Hf(s) -0.46 -4.72 -0.06; Hf(s) 2.70 -3.93 -0.06"}, "doubts": ["Some of these results are doubtful; see the notes after them."], "notes_on_the_results": {"doubts": ["It has a ring that lies on the slab, and holds its Hf by only one carbon, so it's well on the way to splitting.", "In DFT 4 of its 5 starts didn't stay whole, and the lowest of those became Hf(CpH)(NH2)CpCl2*, so this minimum may be a high and short-lived one, whose energy is no guide to how strongly the face binds it."]}, "run_times": ["a search for a fragment's poses with the learned potential PET-MAD (147 atoms): 2,081 s on 16 vCPUs (Intel Xeon).", "relaxations with a learned potential, and not DFT (147 atoms): 64 s on one shared H100.", "rev-vdW-DF2 relaxation of a slab, 6 runs (120 to 147 atoms): 125 to 4,369 s each on 16 vCPUs (AMD EPYC, Intel Xeon).", "a run of the DFT code that needed more memory, 2 runs (120 to 147 atoms): 291 to 345 s each on 16 vCPUs (AMD EPYC, Intel Xeon).", "rev-vdW-DF2 single point on a slab, with a search for lower electronic states, 2 runs (120 to 147 atoms): 701 to 1,102 s each on 32 vCPUs (AMD EPYC, Intel Xeon).", "r²SCAN+rVV10 single point on a slab, with a search for lower electronic states, 2 runs (120 to 147 atoms): 561 to 994 s each on 16 vCPUs (AMD EPYC, Intel Xeon).", "optB88-vdW single point on a slab, with a search for lower electronic states, 2 runs (120 to 147 atoms): 237 to 323 s each on 16 vCPUs (AMD EPYC, Intel Xeon).", "RPBE single point on a slab, with a search for lower electronic states, 2 runs (120 to 147 atoms): 226 to 335 s each on 16 vCPUs (Intel Xeon).", "rev-vdW-DF2 single point on a slab, with a search for lower electronic states (120 atoms): 122 s on 16 vCPUs (AMD EPYC).", "rev-vdW-DF2 force constants of an adsorbate by finite differences in the DFT code, 5 runs (147 atoms): 1,596 to 2,060 s each on 16 vCPUs (AMD EPYC, Intel Xeon)."]}